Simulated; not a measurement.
{"property": "XPS core-level shifts at a defect", "host": "β-Ga₂O₃", "formula": "Ga2O3", "space_group": "C2/m", "defect": "Si on a site of Ga next to Zn on a site of Ga", "symbol": "Si_Ga–Zn_Ga(0)", "charge": 0, "series": ["Core-level shifts of Si in β-Ga₂O₃", "Core-level shifts of Zn in β-Ga₂O₃", "Core-level shifts of the host's atoms around a guest on a site of Ga next to Zn on a site of Ga in β-Ga₂O₃"], "method": "Every value is calculated by DFT, and not measured, in the plane-wave PAW program VASP 6.6.1. The cell has 170 sites, on a lattice from r²SCAN in our DFT code, with one mean-value k-point, a cutoff of 410 eV, a finer grid for the density than usual and the PAW files Ga_d_GW, O, Si_GW and Zn. The start is the lowest state of this charge in an earlier search of many sites, shapes and spins, in r²SCAN and HSE06. Its relaxation is in the meta-GGA r²SCAN, as a closed shell. That state's bonds, charges and core levels are used to choose at most three atoms, within 5.5 Å of the defect. On that structure, r²SCAN, the screened hybrid HSE06 and the GGA PBEsol give each one's binding energy as the difference of two total energies (ΔSCF), without and with a whole core hole. Its electron leaves the cell, the valence electrons relax, and the atoms and the other core electrons are held. The hole has no spin, and there is no spin–orbit coupling. Such an energy holds a constant of the PAW file, so only its shift is given, from a reference in the same supercell. Our own code aligns each cell with the perfect one by its far atoms' core levels, and takes out the potential of a charged defect's images, as Kumagai and Oba's point charges (Phys. Rev. B 89, 195205) in the crystal's calculated static permittivity. Bader charges are from critic2, with the smooth valence density summed in the whole density's basins, so they can differ from all-electron ones. The warm-ups start from neutral atoms' density, which in a charged cell draws a harmless warning from VASP's mixer (BRMIX).", "definitions": "A positive shift is to a higher binding energy. It's that between two peaks of one sample, with one Fermi level, in the limit of few defects. A defect that moves the Fermi level also moves all the peaks together, which isn't counted. A charged defect's own potential is counted, with no screening by free carriers or by a nearby defect of the other sign. The initial-state part is from the Kohn–Sham core level in the ground state, and the screening part is the rest, which is negative where the electrons screen the hole better than at the reference. The final state is the one that an SCF with a closed shell reached, and there are no satellites, widths or intensities. Few atoms lie beside a dilute defect, so a shift doesn't show that its peak could be seen. A small v is a vacancy.", "lab_check": "This method missed its lab check, whose mark was a mean miss of 25%. On 36 shifts of a host's atom with one or two known bonds changed, r²SCAN's mean miss was 0.63 eV, or 56% of the measured shifts' mean size (59% in HSE06 and 52% in PBEsol). Of the 34 that were measured at 0.3 eV or more, it gave 33 the right sign and 1 almost no shift, but it gave the smaller shift of Si–H in silicon the wrong sign. All are lines of O, C, Si, Ge or As, so no metal's line was checked, and none was measured at a lone defect in a bulk crystal. They are of the same bond at a surface, at an interface or in a film, where its strain, screening and charge differ. Our shift was too large in 13 of the 14 where our defect was charged (mostly O–H), and too small in 15 of the 22 where it was neutral. On 6 shifts between two forms of a guest, mostly in heavily doped or implanted samples, r²SCAN's mean miss was 2.55 eV (89%), with every sign right. Most of that miss is from two shifts in SiO₂ between forms of opposite charge, which it made about 2.5 times too large.", "known_error": "In our tests in r²SCAN, a cell about twice as large moved 35 shifts at 16 charged defects by a mean 0.02 eV (1.5% of their mean size) and at most 0.08, and 12 shifts at 6 neutral ones by a mean 0.04 eV (6%) and at most 0.15, at a deep defect in silicon. A cutoff of 600 eV with harder PAW files for the light elements moved 20 shifts by a mean 0.01 eV (0.7%). Like atoms' core levels in the perfect cells differ by up to 0.04 eV, and mostly by under 0.01, so a shift of under 0.1 eV means little. Searching 61 defects again, with three times the random moves, found a lower state at 7 of their 183 stable charges (4%).", "notes": ["In our tests on a few gas molecules, the frozen core of this PAW file for Si made Si 2p shifts about 10% larger than all-electron ΔSCF's in PySCF with bonds to F or Cl, and about 20% with bonds to O."], "lines": [{"line": "Si 2p", "atom": "Si1", "which": "the defect's own Si", "neighbours_in_r²SCAN": "4 O at 1.62 to 1.67 Å", "Bader_charge_in_r²SCAN_e": 3.2, "against": "the line of Si_Ga(+1) in the same crystal", "shift_eV": {"r²SCAN": -0.52, "HSE06": -0.53, "PBEsol": -0.5}, "agreement_between_methods": "The three methods agree on the sign. They span 0.03 eV, or 6% of their mean size.", "parts_in_r²SCAN_eV": {"initial_state": -0.52, "screening": 0.0}, "alignment_and_images_included_in_r²SCAN_eV": -0.33, "reference_sites_in_r²SCAN": [{"neighbours": "4 O at 1.65 to 1.66 Å", "Bader_charge_e": 3.2}]}, {"line": "Zn 2p", "atom": "Zn2", "which": "the defect's own Zn", "neighbours_in_r²SCAN": "4 O at 1.90 to 1.99 Å", "Bader_charge_in_r²SCAN_e": 1.32, "against": "the line of Zn_Ga(-1) in the same crystal", "shift_eV": {"r²SCAN": 0.59, "HSE06": 0.61, "PBEsol": 0.63}, "agreement_between_methods": "The three methods agree on the sign. They span 0.04 eV, or 7% of their mean size.", "parts_in_r²SCAN_eV": {"initial_state": 0.87, "screening": -0.28}, "alignment_and_images_included_in_r²SCAN_eV": 0.3, "reference_sites_in_r²SCAN": [{"neighbours": "6 O at 2.00 to 2.21 Å", "Bader_charge_e": 1.38}]}, {"line": "O 1s", "atom": "O3", "which": "the O whose bonds the defect changes most, or one of several such, which is on or near a site of its own, 1.6 Å from the nearest part of the defect", "neighbours_in_r²SCAN": "1 Si at 1.62 Å, 1 Ga at 1.97 Å and 1 Zn at 1.99 Å", "Bader_charge_in_r²SCAN_e": -1.49, "against": "the line of O on the same kind of site in the perfect crystal", "shift_eV": {"r²SCAN": 0.24, "HSE06": 0.21, "PBEsol": 0.19}, "shift_from_the_mean_line_of_all_its_sites_eV": {"r²SCAN": 0.36, "HSE06": 0.34, "PBEsol": 0.3}, "agreement_between_methods": "The three methods agree on the sign. They span 0.05 eV, or 23% of their mean size.", "parts_in_r²SCAN_eV": {"initial_state": -0.07, "screening": 0.31}, "alignment_and_images_included_in_r²SCAN_eV": -0.04, "reference_sites_in_r²SCAN": [{"share": 0.33, "neighbours": "4 Ga at 1.87 to 2.08 Å", "Bader_charge_e": -1.31, "shift_from_the_mean_eV": 0.1}, {"is_this_atom's": true, "share": 0.33, "neighbours": "3 Ga at 1.84 to 1.94 Å", "Bader_charge_e": -1.3, "shift_from_the_mean_eV": 0.12}, {"share": 0.33, "neighbours": "3 Ga at 1.84 to 1.94 Å", "Bader_charge_e": -1.3, "shift_from_the_mean_eV": -0.22}]}], "structure_in_r²SCAN": {"shape": "One Si lies on a 4-fold site of Ga, with 4 O at 1.62 to 1.67 Å. One Zn lies on a 4-fold site of Ga, with 4 O at 1.90 to 1.99 Å. Those two atoms are 3.01 Å apart. The site of Ga that holds Si is of kind 1 of 2, which has 4 O at 1.84 to 1.87 Å in the perfect crystal. The site of Ga that holds Zn is of kind 1 of 2, which has 4 O at 1.84 to 1.87 Å in the perfect crystal.", "largest_force_eV_per_Å": 0.03, "nearest_and_most_shifted_atoms": {"columns": "atom, x, y and z (Å from the defect's middle), Bader charge (e), and initial-state shift (eV; Ga 2p, O 1s, Si 2p and Zn 2p) from its own site in the perfect crystal, or for one of the defect's own atoms from its reference", "rows": ["Si1 0.020 -1.502 -0.009 +3.20 -0.52", "Zn2 -0.020 1.502 0.010 +1.32 +0.87", "O3 0.953 -0.207 0.280 -1.49 -0.07", "O4 -0.422 -1.506 -1.602 -1.50 +0.37", "O5 0.899 -2.890 0.243 -1.48 +0.53", "O6 -1.224 -1.522 1.100 -1.51 +0.05", "O7 -0.499 1.535 -1.834 -1.29 -0.63", "O8 1.027 3.081 0.329 -1.29 -0.70", "O9 -1.396 1.540 1.385 -1.29 -0.42", "Ga10 -0.029 -4.507 -0.009 +1.92 +0.27", "Ga11 0.015 4.548 0.011 +1.91 -0.26", "Ga12 -3.206 1.548 0.613 +1.99 -0.08", "Ga13 -0.120 0.051 -2.921 +1.99 +0.03", "O14 3.219 1.506 -0.533 -1.30 +0.00", "O15 -2.901 0.024 -0.551 -1.30 -0.06", "Ga16 2.881 -0.003 0.625 +2.00 +0.08", "Ga17 2.915 -2.998 0.625 +2.00 +0.22"]}, "references": {"Si_Ga(+1)": "One Si lies on a 4-fold site of Ga, with 4 O at 1.65 to 1.66 Å. The site of Ga that holds Si is of kind 1 of 2, which has 4 O at 1.84 to 1.87 Å in the perfect crystal.", "Zn_Ga(-1)": "One Zn lies on a 6-fold site of Ga, with 6 O at 2.00 to 2.21 Å. The site of Ga that holds Zn is of kind 2 of 2, which has 6 O at 1.94 to 2.07 Å in the perfect crystal."}, "primitive_cell_Å": ["0.0000 3.0398 0.0000", "-1.3888 0.0000 5.6410", "6.1283 -1.5199 0.0022"], "supercell_matrix": [[-2, -2, -1], [-4, 1, 0], [1, -1, -2]], "nearest_image_Å": 12.6}, "run_times": ["r²SCAN relaxation in VASP, with core levels and a triplet's single point, 3 runs (170 atoms): 1,756 to 1,948 s each on 16 vCPUs (AMD EPYC).", "r²SCAN relaxation of the perfect cell in VASP, with core levels (170 atoms): 1,010 s on 16 vCPUs (AMD EPYC).", "r²SCAN single point in VASP, and its Bader charges in critic2, 4 runs (170 atoms): 614 to 847 s each on 16 vCPUs (AMD EPYC, Intel Xeon).", "r²SCAN single points without a core hole and with each, in VASP, from a semilocal warm-up, 4 runs (170 atoms): 930 to 1,983 s each on 16 vCPUs (AMD EPYC).", "HSE06 single point without a core hole, in VASP, from a semilocal warm-up, 4 runs (170 atoms): 2,111 to 2,706 s each on 16 vCPUs (AMD EPYC, Intel Xeon).", "HSE06 single point with a core hole, in VASP, from a semilocal warm-up, 8 runs (170 atoms): 2,647 to 3,415 s each on 16 vCPUs (AMD EPYC, Intel Xeon).", "PBEsol single points without a core hole and with each, in VASP, from a semilocal warm-up, 4 runs (170 atoms): 570 to 1,221 s each on 16 vCPUs (AMD EPYC).", "PBEsol single point without a core hole, in VASP, from a semilocal warm-up (170 atoms): 371 s on 16 vCPUs (AMD EPYC)."]}